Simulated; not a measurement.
{"material": "amorphous BaMgO₂ on GaN", "family": "amorphous insulators on GaN and silicon carbide", "design": {"channel": "GaN", "host": "Mg", "guest": "Ba", "share": 0.5, "nitrogen": 0}, "what": "one periodic stack of amorphous BaMgO₂ and GaN(0001), with two interfaces", "formula": "Ba28Ga120Mg28H18N120O65", "method": "Quenched from the melt with the learned potential PET-MAD, and partly relaxed in r²SCAN with the channel's inner planes held. The barriers use this stack's line-up, HSE06 edges for the channel, and dielectric-dependent PBE0 edges for the vibrating glass. The channel is two mirrored halves, whose backs are capped with hydrogen and face each other across a gap.", "check_against_measurements": {"summary": "Barriers for holes were compared with 18 photoemission values from three groups, mostly of simple oxides on GaN. A change of insulator within one group's values was 0.63 eV off, against 1.03 eV for predicting no change, but among the metal oxides alone it was hardly better than predicting no change. Barriers for electrons failed the same check (1.6 eV off, no better than no change), and oxynitrides, the interface's own dipole and the other properties are unchecked.", "properties": {"barrier for holes": {"bar": "missed, with an error in a change of 0.63 eV, where 0.5 was allowed and predicting no change gives 1.03", "least_change_taken_as_resolved": "0.65 eV"}}, "failed": {"barrier for electrons": "an error in a change of 1.63 eV, against a bar of 0.50 and 1.60 for predicting no change"}}, "known_limit": "Against 12 measured cases on GaN and SiC, ten of this method's conduction edges were within about 0.8 eV, as often high as low. MgO's was about 3 eV too low, and that of an oxide of Al and Ti 1.5 eV too high. So a change in the barrier for electrons between insulators was no better than predicting none.", "caveats": ["By our own rule, a cell is partly crystallised if its cations' strongest Bragg peak is over half a perfect crystal's. Glassy ones have 0.15 to 0.4 of it, and some lie between.", "The hybrid's gaps of these glasses can miss those of real films by about 2 eV either way. Silica's is 9.9 eV against a measured 8.9 (Afanas'ev and Stesmans, 2000), and MgO's barriers on GaN are 2.3 eV for holes and 0.1 for electrons, against a measured 1.2 and 2.8 (Supardan and colleagues, 2019)."], "against_photoemission": "This very pair wasn't compared. In the check's MgO on GaN, the insulator's conduction edge over the channel's valence edge is 2.91 eV below one group's measured value, and the barrier for holes is 1.12 eV above one group's measured value. This design may miss by another amount.", "quench_ps": 13.8, "partly_crystallised": false, "strongest_bragg_peak_of_the_cations": 0.166, "barriers_ev": {"electrons": 1.162, "holes": 0.374}, "r2scan_gap_at_one_k_point_ev": 1.28, "largest_force_left_ev_angstrom": 0.136, "structure_from_learned_potential": {"lattice_angstrom": [[9.567, 5.524, 0.0], [-9.567, 5.524, 0.0], [0.0, 0.0, 51.798]], "sites_fractional": [["Ga", 0.0028, 0.5034, 0.5333], ["Ga", 0.1669, 0.8322, 0.544], ["Ga", 0.0041, 0.0007, 0.5427], ["Ga", 0.1666, 0.332, 0.5438], ["Ga", 0.3361, 0.6632, 0.544], ["Ga", 0.3332, 0.1673, 0.5414], ["Ga", 0.5003, 0.4984, 0.5438], ["Ga", 0.6639, 0.8302, 0.5305], ["Ga", 0.4994, 0.0038, 0.5443], ["Ga", 0.6655, 0.3326, 0.5414], ["Ga", 0.8345, 0.6747, 0.5415], ["Ga", 0.828, 0.1645, 0.5432], ["N", 0.173, 0.6679, 0.529], ["N", 0.3321, 0.9975, 0.5297], ["N", 0.1655, 0.1684, 0.5292], ["N", 0.3336, 0.4983, 0.5302], ["N", 0.4969, 0.8348, 0.5297], ["N", 0.5012, 0.3355, 0.5289], ["N", 0.6627, 0.6619, 0.5274], ["N", 0.8346, 0.0005, 0.5288], ["N", 0.6643, 0.1653, 0.5293], ["N", 0.8342, 0.5038, 0.5292], ["N", 0.0039, 0.8351, 0.5292], ["N", 0.9984, 0.3317, 0.53], ["Ga", 0.1702, 0.67, 0.491], ["Ga", 0.3331, 0.9999, 0.4923], ["Ga", 0.1671, 0.1671, 0.4919], ["Ga", 0.3336, 0.4995, 0.4926], ["Ga", 0.4955, 0.834, 0.491], ["Ga", 0.4994, 0.3334, 0.4918], ["Ga", 0.6656, 0.6622, 0.4901], ["Ga", 0.8377, 0.0037, 0.4907], ["Ga", 0.6657, 0.1658, 0.492], ["Ga", 0.8309, 0.5, 0.4908], ["Ga", 0.0014, 0.8342, 0.492], ["Ga", 0.0004, 0.3306, 0.4912], ["N", 0.0, 0.5, 0.4792], ["N", 0.1667, 0.8333, 0.4792], ["N", 0.0, 0.0, 0.4792], ["N", 0.1667, 0.3333, 0.4792], ["N", 0.3333, 0.6667, 0.4792], ["N", 0.3333, 0.1667, 0.4792], ["N", 0.5, 0.5, 0.4792], ["N", 0.6667, 0.8333, 0.4792], ["N", 0.5, 0.0, 0.4792], ["N", 0.6667, 0.3333, 0.4792], ["N", 0.8333, 0.6667, 0.4792], ["N", 0.8333, 0.1667, 0.4792], ["Ga", 0.0, 0.5, 0.4414], ["Ga", 0.1667, 0.8333, 0.4414], ["Ga", 0.0, 0.0, 0.4414], ["Ga", 0.1667, 0.3333, 0.4414], ["Ga", 0.3333, 0.6667, 0.4414], ["Ga", 0.3333, 0.1667, 0.4414], ["Ga", 0.5, 0.5, 0.4414], ["Ga", 0.6667, 0.8333, 0.4414], ["Ga", 0.5, 0.0, 0.4414], ["Ga", 0.6667, 0.3333, 0.4414], ["Ga", 0.8333, 0.6667, 0.4414], ["Ga", 0.8333, 0.1667, 0.4414], ["N", 0.1667, 0.6667, 0.429], ["N", 0.3333, 1.0, 0.429], ["N", 0.1667, 0.1667, 0.429], ["N", 0.3333, 0.5, 0.429], ["N", 0.5, 0.8333, 0.429], ["N", 0.5, 0.3333, 0.429], ["N", 0.6667, 0.6667, 0.429], ["N", 0.8333, 1.0, 0.429], ["N", 0.6667, 0.1667, 0.429], ["N", 0.8333, 0.5, 0.429], ["N", 0.0, 0.8333, 0.429], ["N", 1.0, 0.3333, 0.429], ["Ga", 0.1667, 0.6667, 0.3913], ["Ga", 0.3333, 1.0, 0.3913], ["Ga", 0.1667, 0.1667, 0.3913], ["Ga", 0.3333, 0.5, 0.3913], ["Ga", 0.5, 0.8333, 0.3913], ["Ga", 0.5, 0.3333, 0.3913], ["Ga", 0.6667, 0.6667, 0.3913], ["Ga", 0.8333, 1.0, 0.3913], ["Ga", 0.6667, 0.1667, 0.3913], ["Ga", 0.8333, 0.5, 0.3913], ["Ga", 0.0, 0.8333, 0.3913], ["Ga", 1.0, 0.3333, 0.3913], ["N", 0.0, 0.5, 0.3789], ["N", 0.1667, 0.8333, 0.3789], ["N", 0.0, 0.0, 0.3789], ["N", 0.1667, 0.3333, 0.3789], ["N", 0.3333, 0.6667, 0.3789], ["N", 0.3333, 0.1667, 0.3789], ["N", 0.5, 0.5, 0.3789], ["N", 0.6667, 0.8333, 0.3789], ["N", 0.5, 0.0, 0.3789], ["N", 0.6667, 0.3333, 0.3789], ["N", 0.8333, 0.6667, 0.3789], ["N", 0.8333, 0.1667, 0.3789], ["Ga", 0.0, 0.5, 0.3411], ["Ga", 0.1667, 0.8333, 0.3411], ["Ga", 0.0, 0.0, 0.3411], ["Ga", 0.1667, 0.3333, 0.3411], ["Ga", 0.3333, 0.6667, 0.3411], ["Ga", 0.3333, 0.1667, 0.3411], ["Ga", 0.5, 0.5, 0.3411], ["Ga", 0.6667, 0.8333, 0.3411], ["Ga", 0.5, 0.0, 0.3411], ["Ga", 0.6667, 0.3333, 0.3411], ["Ga", 0.8333, 0.6667, 0.3411], ["Ga", 0.8333, 0.1667, 0.3411], ["N", 0.1667, 0.6667, 0.3288], ["N", 0.3333, 1.0, 0.3288], ["N", 0.1667, 0.1667, 0.3288], ["N", 0.3333, 0.5, 0.3288], ["N", 0.5, 0.8333, 0.3288], ["N", 0.5, 0.3333, 0.3288], ["N", 0.6667, 0.6667, 0.3288], ["N", 0.8333, 1.0, 0.3288], ["N", 0.6667, 0.1667, 0.3288], ["N", 0.8333, 0.5, 0.3288], ["N", 0.0, 0.8333, 0.3288], ["N", 1.0, 0.3333, 0.3288], ["H", 0.3333, 1.0, 0.3091], ["H", 0.1667, 0.1667, 0.3091], ["H", 0.3333, 0.5, 0.3091], ["H", 0.5, 0.8333, 0.3091], ["H", 0.6667, 0.6667, 0.3091], ["H", 0.6667, 0.1667, 0.3091], ["H", 0.8333, 0.5, 0.3091], ["H", 0.0, 0.8333, 0.3091], ["H", 1.0, 0.3333, 0.3091], ["Ga", 0.9983, 0.4959, 0.9977], ["Ga", 0.1698, 0.8438, 0.0007], ["Ga", 0.9947, 0.9946, 0.9989], ["Ga", 0.1717, 0.3313, 0.9971], ["Ga", 0.3297, 0.6669, 0.9965], ["Ga", 0.329, 0.1625, 0.0101], ["Ga", 0.5021, 0.4995, 0.9984], ["Ga", 0.6687, 0.832, 0.0073], ["Ga", 0.5043, 0.0041, 0.0006], ["Ga", 0.6695, 0.3334, 0.9995], ["Ga", 0.8413, 0.669, 0.9976], ["Ga", 0.8351, 0.1653, 0.0004], ["N", 0.1656, 0.669, 0.0105], ["N", 0.3394, 0.0006, 0.0152], ["N", 0.161, 0.1622, 0.0129], ["N", 0.336, 0.5036, 0.0105], ["N", 0.4985, 0.8308, 0.0114], ["N", 0.4998, 0.332, 0.0125], ["N", 0.6705, 0.6648, 0.012], ["N", 0.8333, 0.9998, 0.0138], ["N", 0.6692, 0.1685, 0.0129], ["N", 0.8343, 0.5, 0.0118], ["N", 0.9997, 0.8332, 0.0129], ["N", 0.0057, 0.3326, 0.0116], ["Ga", 0.166, 0.6662, 0.0489], ["Ga", 0.3337, 0.9974, 0.0522], ["Ga", 0.1624, 0.1665, 0.0509], ["Ga", 0.3333, 0.5006, 0.0488], ["Ga", 0.4974, 0.8322, 0.0504], ["Ga", 0.5033, 0.336, 0.0509], ["Ga", 0.6679, 0.6644, 0.0504], ["Ga", 0.8352, 0.002, 0.0512], ["Ga", 0.6674, 0.1674, 0.0502], ["Ga", 0.8347, 0.5006, 0.0494], ["Ga", 0.9994, 0.833, 0.0499], ["Ga", 0.0013, 0.3341, 0.0493], ["N", 0.0, 0.5, 0.0625], ["N", 0.1667, 0.8333, 0.0625], ["N", 0.0, 0.0, 0.0625], ["N", 0.1667, 0.3333, 0.0625], ["N", 0.3333, 0.6667, 0.0625], ["N", 0.3333, 0.1667, 0.0625], ["N", 0.5, 0.5, 0.0625], ["N", 0.6667, 0.8333, 0.0625], ["N", 0.5, 0.0, 0.0625], ["N", 0.6667, 0.3333, 0.0625], ["N", 0.8333, 0.6667, 0.0625], ["N", 0.8333, 0.1667, 0.0625], ["Ga", 0.0, 0.5, 0.1003], ["Ga", 0.1667, 0.8333, 0.1003], ["Ga", 0.0, 0.0, 0.1003], ["Ga", 0.1667, 0.3333, 0.1003], ["Ga", 0.3333, 0.6667, 0.1003], ["Ga", 0.3333, 0.1667, 0.1003], ["Ga", 0.5, 0.5, 0.1003], ["Ga", 0.6667, 0.8333, 0.1003], ["Ga", 0.5, 0.0, 0.1003], ["Ga", 0.6667, 0.3333, 0.1003], ["Ga", 0.8333, 0.6667, 0.1003], ["Ga", 0.8333, 0.1667, 0.1003], ["N", 0.1667, 0.6667, 0.1126], ["N", 0.3333, 1.0, 0.1126], ["N", 0.1667, 0.1667, 0.1126], ["N", 0.3333, 0.5, 0.1126], ["N", 0.5, 0.8333, 0.1126], ["N", 0.5, 0.3333, 0.1126], ["N", 0.6667, 0.6667, 0.1126], ["N", 0.8333, 1.0, 0.1126], ["N", 0.6667, 0.1667, 0.1126], ["N", 0.8333, 0.5, 0.1126], ["N", 0.0, 0.8333, 0.1126], ["N", 1.0, 0.3333, 0.1126], ["Ga", 0.1667, 0.6667, 0.1504], ["Ga", 0.3333, 1.0, 0.1504], ["Ga", 0.1667, 0.1667, 0.1504], ["Ga", 0.3333, 0.5, 0.1504], ["Ga", 0.5, 0.8333, 0.1504], ["Ga", 0.5, 0.3333, 0.1504], ["Ga", 0.6667, 0.6667, 0.1504], ["Ga", 0.8333, 1.0, 0.1504], ["Ga", 0.6667, 0.1667, 0.1504], ["Ga", 0.8333, 0.5, 0.1504], ["Ga", 0.0, 0.8333, 0.1504], ["Ga", 1.0, 0.3333, 0.1504], ["N", 0.0, 0.5, 0.1628], ["N", 0.1667, 0.8333, 0.1628], ["N", 0.0, 0.0, 0.1628], ["N", 0.1667, 0.3333, 0.1628], ["N", 0.3333, 0.6667, 0.1628], ["N", 0.3333, 0.1667, 0.1628], ["N", 0.5, 0.5, 0.1628], ["N", 0.6667, 0.8333, 0.1628], ["N", 0.5, 0.0, 0.1628], ["N", 0.6667, 0.3333, 0.1628], ["N", 0.8333, 0.6667, 0.1628], ["N", 0.8333, 0.1667, 0.1628], ["Ga", 0.0, 0.5, 0.2006], ["Ga", 0.1667, 0.8333, 0.2006], ["Ga", 0.0, 0.0, 0.2006], ["Ga", 0.1667, 0.3333, 0.2006], ["Ga", 0.3333, 0.6667, 0.2006], ["Ga", 0.3333, 0.1667, 0.2006], ["Ga", 0.5, 0.5, 0.2006], ["Ga", 0.6667, 0.8333, 0.2006], ["Ga", 0.5, 0.0, 0.2006], ["Ga", 0.6667, 0.3333, 0.2006], ["Ga", 0.8333, 0.6667, 0.2006], ["Ga", 0.8333, 0.1667, 0.2006], ["N", 0.1667, 0.6667, 0.2129], ["N", 0.3333, 1.0, 0.2129], ["N", 0.1667, 0.1667, 0.2129], ["N", 0.3333, 0.5, 0.2129], ["N", 0.5, 0.8333, 0.2129], ["N", 0.5, 0.3333, 0.2129], ["N", 0.6667, 0.6667, 0.2129], ["N", 0.8333, 1.0, 0.2129], ["N", 0.6667, 0.1667, 0.2129], ["N", 0.8333, 0.5, 0.2129], ["N", 0.0, 0.8333, 0.2129], ["N", 1.0, 0.3333, 0.2129], ["H", 0.3333, 1.0, 0.2326], ["H", 0.1667, 0.1667, 0.2326], ["H", 0.3333, 0.5, 0.2326], ["H", 0.5, 0.8333, 0.2326], ["H", 0.6667, 0.6667, 0.2326], ["H", 0.6667, 0.1667, 0.2326], ["H", 0.8333, 0.5, 0.2326], ["H", 0.0, 0.8333, 0.2326], ["H", 1.0, 0.3333, 0.2326], ["Mg", 0.3158, 0.4477, 0.6718], ["O", 0.6813, 0.3192, 0.808], ["O", 0.3169, 0.6821, 0.9603], ["Mg", 0.8874, 0.5946, 0.7172], ["Mg", 0.3802, 0.2989, 0.6386], ["O", 0.3447, 0.4609, 0.6323], ["O", 0.9442, 0.0143, 0.6925], ["Mg", 0.4934, 0.8388, 0.7014], ["O", 0.1564, 0.506, 0.907], ["Mg", 0.7724, 0.2436, 0.829], ["Mg", 0.7762, 0.7338, 0.8394], ["Ba", 0.9932, 0.8087, 0.6098], ["O", 0.131, 0.7447, 0.9271], ["O", 0.2049, 0.3137, 0.9634], ["Ba", 0.2949, 0.9848, 0.6563], ["O", 0.19, 0.9632, 0.8136], ["Ba", 0.6373, 0.0824, 0.6362], ["O", 0.9842, 0.4622, 0.9629], ["Ba", 0.7186, 0.4343, 0.6592], ["O", 0.2007, 0.9217, 0.9683], ["O", 0.4891, 0.0025, 0.5801], ["O", 0.8296, 0.3912, 0.8565], ["Mg", 0.0232, 0.8514, 0.9482], ["Ba", 0.0918, 0.5808, 0.655], ["O", 0.6969, 0.4295, 0.7266], ["Ba", 0.3748, 0.5082, 0.9317], ["O", 0.0434, 0.78, 0.6574], ["Mg", 0.5297, 0.9045, 0.7513], ["O", 0.6293, 0.8403, 0.7277], ["O", 0.5112, 0.5094, 0.5793], ["Ba", 0.4952, 0.1549, 0.717], ["O", 0.78, 0.2109, 0.9154], ["Ba", 0.0071, 0.8366, 0.7764], ["O", 0.9413, 0.9819, 0.7505], ["Mg", 0.8324, 0.0415, 0.844], ["Ba", 0.8343, 0.0906, 0.7749], ["O", 0.1971, 0.1347, 0.6289], ["Mg", 0.3327, 0.8206, 0.5937], ["O", 0.2674, 0.4218, 0.8335], ["Ba", 0.1475, 0.1741, 0.8213], ["O", 0.475, 0.6102, 0.8867], ["O", 0.3529, 0.665, 0.5794], ["O", 0.4906, 0.8593, 0.7883], ["Ba", 0.4092, 0.1745, 0.9487], ["O", 0.7593, 0.8786, 0.8221], ["O", 0.4421, 0.3701, 0.6763], ["Ba", 0.4374, 0.0762, 0.7918], ["O", 0.3332, 0.1706, 0.5761], ["O", 0.4035, 0.9777, 0.9148], ["O", 0.3475, 0.814, 0.631], ["Ba", 0.8715, 0.2375, 0.7022], ["O", 0.6671, 0.4794, 0.9106], ["Ba", 0.9143, 0.3878, 0.5972], ["O", 0.0016, 0.0061, 0.5777], ["O", 0.958, 0.9722, 0.965], ["Mg", 0.2078, 0.9097, 0.905], ["O", 0.4863, 0.001, 0.9658], ["Mg", 0.2136, 0.8713, 0.7312], ["Mg", 0.4447, 0.5536, 0.8491], ["Ba", 0.6427, 0.9728, 0.9359], ["O", 0.1261, 0.8406, 0.8719], ["O", 0.8162, 0.1533, 0.5778], ["Mg", 0.6841, 0.5119, 0.5914], ["O", 0.6319, 0.1159, 0.7528], ["Mg", 0.6439, 0.5976, 0.8851], ["Mg", 0.1722, 0.1622, 0.592], ["Ba", 0.8101, 0.3907, 0.7647], ["O", 0.8286, 0.7262, 0.7065], ["O", 0.9996, 0.0897, 0.8649], ["O", 0.7565, 0.9312, 0.6309], ["O", 0.0907, 0.983, 0.9164], ["Ba", 0.287, 0.6153, 0.7996], ["O", 0.56, 0.0214, 0.6832], ["Ba", 0.9271, 0.5941, 0.8927], ["Mg", 0.1287, 0.5782, 0.9396], ["Mg", 0.9977, 0.9332, 0.8826], ["O", 0.9572, 0.5019, 0.6953], ["O", 0.3647, 0.8296, 0.7288], ["O", 0.8072, 0.6899, 0.575], ["Mg", 0.7496, 0.4786, 0.8318], ["Mg", 0.0829, 0.8185, 0.8367], ["Ba", 0.0505, 0.3501, 0.8673], ["O", 0.6672, 0.3319, 0.9636], ["Ba", 0.1706, 0.5498, 0.7228], ["O", 0.6186, 0.5402, 0.8468], ["Ba", 0.7356, 0.8991, 0.5865], ["O", 0.1611, 0.7932, 0.5779], ["O", 0.904, 0.6745, 0.8238], ["Ba", 0.1515, 0.1525, 0.7229], ["O", 0.4217, 0.7155, 0.8376], ["Mg", 0.5797, 0.8787, 0.8223], ["O", 0.1338, 0.3519, 0.688], ["O", 0.2787, 0.0385, 0.7541], ["Ba", 0.3485, 0.7439, 0.8818], ["Ba", 0.5096, 0.7228, 0.6412], ["O", 0.9921, 0.3232, 0.7485], ["O", 0.4079, 0.6451, 0.6859], ["Ba", 0.62, 0.2139, 0.8839], ["Mg", 0.4956, 0.1841, 0.5919], ["O", 0.5131, 0.2348, 0.6288], ["Mg", 0.8156, 0.3035, 0.9492], ["O", 0.5312, 0.4955, 0.9643], ["O", 0.656, 0.0546, 0.845], ["O", 0.1879, 0.9632, 0.7013], ["Mg", 0.3096, 0.8546, 0.9488], ["O", 0.8148, 0.5418, 0.6193], ["O", 0.0434, 0.687, 0.7434], ["O", 0.8602, 0.6726, 0.9624], ["O", 0.8161, 0.145, 0.9657], ["O", 0.8719, 0.3075, 0.6435], ["Ba", 0.016, 0.1611, 0.9337], ["Ba", 0.9956, 0.141, 0.6492], ["Mg", 0.3388, 0.4897, 0.5941], ["Mg", 0.9954, 0.8613, 0.686], ["O", 0.1694, 0.334, 0.5793], ["O", 0.6694, 0.3399, 0.5765], ["Mg", 0.6968, 0.5119, 0.9478], ["Ba", 0.5731, 0.5682, 0.7146], ["O", 0.9274, 0.2111, 0.821], ["Mg", 0.8224, 0.8925, 0.7201], ["O", 0.8264, 0.7598, 0.877]]}, "structure_after_r2scan": {"lattice_angstrom": [[9.567, 5.524, 0.0], [-9.567, 5.524, 0.0], [0.0, 0.0, 51.798]], "sites_fractional": [["Ga", 0.003, 0.5036, 0.5341], ["Ga", 0.1673, 0.8321, 0.5439], ["Ga", 0.0042, 0.0006, 0.5429], ["Ga", 0.167, 0.332, 0.5438], ["Ga", 0.3364, 0.6633, 0.5441], ["Ga", 0.333, 0.167, 0.5416], ["Ga", 0.5004, 0.4977, 0.5439], ["Ga", 0.6643, 0.8303, 0.5315], ["Ga", 0.4994, 0.0039, 0.5444], ["Ga", 0.6654, 0.3323, 0.5416], ["Ga", 0.8346, 0.6744, 0.5419], ["Ga", 0.8284, 0.1642, 0.5432], ["N", 0.1732, 0.6678, 0.5291], ["N", 0.3325, 0.9979, 0.5297], ["N", 0.1657, 0.1681, 0.5292], ["N", 0.334, 0.4984, 0.5302], ["N", 0.4974, 0.835, 0.5297], ["N", 0.5011, 0.335, 0.529], ["N", 0.6629, 0.6621, 0.5277], ["N", 0.8351, 0.0004, 0.5288], ["N", 0.6647, 0.1655, 0.5293], ["N", 0.8342, 0.5036, 0.5294], ["N", 0.0038, 0.8349, 0.5294], ["N", 0.9989, 0.332, 0.53], ["Ga", 0.1701, 0.6698, 0.4913], ["Ga", 0.3331, 1.0, 0.4925], ["Ga", 0.1672, 0.1671, 0.4921], ["Ga", 0.3337, 0.4995, 0.4927], ["Ga", 0.4958, 0.8341, 0.4914], ["Ga", 0.4994, 0.3335, 0.492], ["Ga", 0.6655, 0.6623, 0.4905], ["Ga", 0.8375, 0.0035, 0.4911], ["Ga", 0.6656, 0.1659, 0.4922], ["Ga", 0.8311, 0.5001, 0.4912], ["Ga", 0.0015, 0.8343, 0.4922], ["Ga", 0.0005, 0.3309, 0.4916], ["N", 0.0, 0.5, 0.4792], ["N", 0.1667, 0.8333, 0.4792], ["N", 0.0, 0.0, 0.4792], ["N", 0.1667, 0.3333, 0.4792], ["N", 0.3333, 0.6667, 0.4792], ["N", 0.3333, 0.1667, 0.4792], ["N", 0.5, 0.5, 0.4792], ["N", 0.6667, 0.8333, 0.4792], ["N", 0.5, 0.0, 0.4792], ["N", 0.6667, 0.3333, 0.4792], ["N", 0.8333, 0.6667, 0.4792], ["N", 0.8333, 0.1667, 0.4792], ["Ga", 0.0, 0.5, 0.4414], ["Ga", 0.1667, 0.8333, 0.4414], ["Ga", 0.0, 0.0, 0.4414], ["Ga", 0.1667, 0.3333, 0.4414], ["Ga", 0.3333, 0.6667, 0.4414], ["Ga", 0.3333, 0.1667, 0.4414], ["Ga", 0.5, 0.5, 0.4414], ["Ga", 0.6667, 0.8333, 0.4414], ["Ga", 0.5, 0.0, 0.4414], ["Ga", 0.6667, 0.3333, 0.4414], ["Ga", 0.8333, 0.6667, 0.4414], ["Ga", 0.8333, 0.1667, 0.4414], ["N", 0.1667, 0.6667, 0.429], ["N", 0.3333, 1.0, 0.429], ["N", 0.1667, 0.1667, 0.429], ["N", 0.3333, 0.5, 0.429], ["N", 0.5, 0.8333, 0.429], ["N", 0.5, 0.3333, 0.429], ["N", 0.6667, 0.6667, 0.429], ["N", 0.8333, 1.0, 0.429], ["N", 0.6667, 0.1667, 0.429], ["N", 0.8333, 0.5, 0.429], ["N", 0.0, 0.8333, 0.429], ["N", 1.0, 0.3333, 0.429], ["Ga", 0.1667, 0.6667, 0.3913], ["Ga", 0.3333, 1.0, 0.3913], ["Ga", 0.1667, 0.1667, 0.3913], ["Ga", 0.3333, 0.5, 0.3913], ["Ga", 0.5, 0.8333, 0.3913], ["Ga", 0.5, 0.3333, 0.3913], ["Ga", 0.6667, 0.6667, 0.3913], ["Ga", 0.8333, 1.0, 0.3913], ["Ga", 0.6667, 0.1667, 0.3913], ["Ga", 0.8333, 0.5, 0.3913], ["Ga", 0.0, 0.8333, 0.3913], ["Ga", 1.0, 0.3333, 0.3913], ["N", 0.0, 0.5, 0.3789], ["N", 0.1667, 0.8333, 0.3789], ["N", 0.0, 0.0, 0.3789], ["N", 0.1667, 0.3333, 0.3789], ["N", 0.3333, 0.6667, 0.3789], ["N", 0.3333, 0.1667, 0.3789], ["N", 0.5, 0.5, 0.3789], ["N", 0.6667, 0.8333, 0.3789], ["N", 0.5, 0.0, 0.3789], ["N", 0.6667, 0.3333, 0.3789], ["N", 0.8333, 0.6667, 0.3789], ["N", 0.8333, 0.1667, 0.3789], ["Ga", 0.0, 0.5, 0.3411], ["Ga", 0.1667, 0.8333, 0.3411], ["Ga", 0.0, 0.0, 0.3411], ["Ga", 0.1667, 0.3333, 0.3411], ["Ga", 0.3333, 0.6667, 0.3411], ["Ga", 0.3333, 0.1667, 0.3411], ["Ga", 0.5, 0.5, 0.3411], ["Ga", 0.6667, 0.8333, 0.3411], ["Ga", 0.5, 0.0, 0.3411], ["Ga", 0.6667, 0.3333, 0.3411], ["Ga", 0.8333, 0.6667, 0.3411], ["Ga", 0.8333, 0.1667, 0.3411], ["N", 0.1667, 0.6667, 0.3288], ["N", 0.3333, 1.0, 0.3288], ["N", 0.1667, 0.1667, 0.3288], ["N", 0.3333, 0.5, 0.3288], ["N", 0.5, 0.8333, 0.3288], ["N", 0.5, 0.3333, 0.3288], ["N", 0.6667, 0.6667, 0.3288], ["N", 0.8333, 1.0, 0.3288], ["N", 0.6667, 0.1667, 0.3288], ["N", 0.8333, 0.5, 0.3288], ["N", 0.0, 0.8333, 0.3288], ["N", 1.0, 0.3333, 0.3288], ["H", 0.3333, 1.0, 0.3091], ["H", 0.1667, 0.1667, 0.3091], ["H", 0.3333, 0.5, 0.3091], ["H", 0.5, 0.8333, 0.3091], ["H", 0.6667, 0.6667, 0.3091], ["H", 0.6667, 0.1667, 0.3091], ["H", 0.8333, 0.5, 0.3091], ["H", 0.0, 0.8333, 0.3091], ["H", 1.0, 0.3333, 0.3091], ["Ga", 0.998, 0.4959, 0.9977], ["Ga", 0.1698, 0.8446, 0.0007], ["Ga", 0.9942, 0.9946, 0.9986], ["Ga", 0.1717, 0.3313, 0.997], ["Ga", 0.3295, 0.6676, 0.9965], ["Ga", 0.3285, 0.1625, 0.0095], ["Ga", 0.5018, 0.5007, 0.9982], ["Ga", 0.6695, 0.8327, 0.0069], ["Ga", 0.5051, 0.0051, 0.0004], ["Ga", 0.6691, 0.3338, 0.9994], ["Ga", 0.841, 0.6693, 0.9976], ["Ga", 0.8349, 0.1655, 0.0001], ["N", 0.1653, 0.6694, 0.0105], ["N", 0.3399, 0.0012, 0.015], ["N", 0.1608, 0.1623, 0.0129], ["N", 0.3356, 0.504, 0.0105], ["N", 0.4991, 0.8316, 0.0114], ["N", 0.4994, 0.3325, 0.0123], ["N", 0.6706, 0.6653, 0.012], ["N", 0.8337, 0.0006, 0.0138], ["N", 0.6698, 0.1695, 0.0129], ["N", 0.8344, 0.5003, 0.0118], ["N", 0.9995, 0.8335, 0.0129], ["N", 0.0057, 0.3328, 0.0115], ["Ga", 0.1657, 0.6661, 0.0488], ["Ga", 0.3338, 0.9977, 0.0519], ["Ga", 0.1624, 0.1665, 0.0506], ["Ga", 0.3331, 0.5007, 0.0486], ["Ga", 0.4974, 0.8323, 0.0501], ["Ga", 0.5031, 0.3359, 0.0506], ["Ga", 0.668, 0.6646, 0.0502], ["Ga", 0.8352, 0.0022, 0.051], ["Ga", 0.6675, 0.1676, 0.05], ["Ga", 0.8347, 0.5007, 0.0492], ["Ga", 0.9993, 0.833, 0.0498], ["Ga", 0.0014, 0.3341, 0.049], ["N", 0.0, 0.5, 0.0625], ["N", 0.1667, 0.8333, 0.0625], ["N", 0.0, 0.0, 0.0625], ["N", 0.1667, 0.3333, 0.0625], ["N", 0.3333, 0.6667, 0.0625], ["N", 0.3333, 0.1667, 0.0625], ["N", 0.5, 0.5, 0.0625], ["N", 0.6667, 0.8333, 0.0625], ["N", 0.5, 0.0, 0.0625], ["N", 0.6667, 0.3333, 0.0625], ["N", 0.8333, 0.6667, 0.0625], ["N", 0.8333, 0.1667, 0.0625], ["Ga", 0.0, 0.5, 0.1003], ["Ga", 0.1667, 0.8333, 0.1003], ["Ga", 0.0, 0.0, 0.1003], ["Ga", 0.1667, 0.3333, 0.1003], ["Ga", 0.3333, 0.6667, 0.1003], ["Ga", 0.3333, 0.1667, 0.1003], ["Ga", 0.5, 0.5, 0.1003], ["Ga", 0.6667, 0.8333, 0.1003], ["Ga", 0.5, 0.0, 0.1003], ["Ga", 0.6667, 0.3333, 0.1003], ["Ga", 0.8333, 0.6667, 0.1003], ["Ga", 0.8333, 0.1667, 0.1003], ["N", 0.1667, 0.6667, 0.1126], ["N", 0.3333, 1.0, 0.1126], ["N", 0.1667, 0.1667, 0.1126], ["N", 0.3333, 0.5, 0.1126], ["N", 0.5, 0.8333, 0.1126], ["N", 0.5, 0.3333, 0.1126], ["N", 0.6667, 0.6667, 0.1126], ["N", 0.8333, 1.0, 0.1126], ["N", 0.6667, 0.1667, 0.1126], ["N", 0.8333, 0.5, 0.1126], ["N", 0.0, 0.8333, 0.1126], ["N", 1.0, 0.3333, 0.1126], ["Ga", 0.1667, 0.6667, 0.1504], ["Ga", 0.3333, 1.0, 0.1504], ["Ga", 0.1667, 0.1667, 0.1504], ["Ga", 0.3333, 0.5, 0.1504], ["Ga", 0.5, 0.8333, 0.1504], ["Ga", 0.5, 0.3333, 0.1504], ["Ga", 0.6667, 0.6667, 0.1504], ["Ga", 0.8333, 1.0, 0.1504], ["Ga", 0.6667, 0.1667, 0.1504], ["Ga", 0.8333, 0.5, 0.1504], ["Ga", 0.0, 0.8333, 0.1504], ["Ga", 1.0, 0.3333, 0.1504], ["N", 0.0, 0.5, 0.1628], ["N", 0.1667, 0.8333, 0.1628], ["N", 0.0, 0.0, 0.1628], ["N", 0.1667, 0.3333, 0.1628], ["N", 0.3333, 0.6667, 0.1628], ["N", 0.3333, 0.1667, 0.1628], ["N", 0.5, 0.5, 0.1628], ["N", 0.6667, 0.8333, 0.1628], ["N", 0.5, 0.0, 0.1628], ["N", 0.6667, 0.3333, 0.1628], ["N", 0.8333, 0.6667, 0.1628], ["N", 0.8333, 0.1667, 0.1628], ["Ga", 0.0, 0.5, 0.2006], ["Ga", 0.1667, 0.8333, 0.2006], ["Ga", 0.0, 0.0, 0.2006], ["Ga", 0.1667, 0.3333, 0.2006], ["Ga", 0.3333, 0.6667, 0.2006], ["Ga", 0.3333, 0.1667, 0.2006], ["Ga", 0.5, 0.5, 0.2006], ["Ga", 0.6667, 0.8333, 0.2006], ["Ga", 0.5, 0.0, 0.2006], ["Ga", 0.6667, 0.3333, 0.2006], ["Ga", 0.8333, 0.6667, 0.2006], ["Ga", 0.8333, 0.1667, 0.2006], ["N", 0.1667, 0.6667, 0.2129], ["N", 0.3333, 1.0, 0.2129], ["N", 0.1667, 0.1667, 0.2129], ["N", 0.3333, 0.5, 0.2129], ["N", 0.5, 0.8333, 0.2129], ["N", 0.5, 0.3333, 0.2129], ["N", 0.6667, 0.6667, 0.2129], ["N", 0.8333, 1.0, 0.2129], ["N", 0.6667, 0.1667, 0.2129], ["N", 0.8333, 0.5, 0.2129], ["N", 0.0, 0.8333, 0.2129], ["N", 1.0, 0.3333, 0.2129], ["H", 0.3333, 1.0, 0.2326], ["H", 0.1667, 0.1667, 0.2326], ["H", 0.3333, 0.5, 0.2326], ["H", 0.5, 0.8333, 0.2326], ["H", 0.6667, 0.6667, 0.2326], ["H", 0.6667, 0.1667, 0.2326], ["H", 0.8333, 0.5, 0.2326], ["H", 0.0, 0.8333, 0.2326], ["H", 1.0, 0.3333, 0.2326], ["Mg", 0.3146, 0.4466, 0.6722], ["O", 0.6777, 0.3183, 0.8085], ["O", 0.3158, 0.6837, 0.9605], ["Mg", 0.8856, 0.5936, 0.7179], ["Mg", 0.3821, 0.3012, 0.6386], ["O", 0.3423, 0.4614, 0.6325], ["O", 0.9404, 0.0128, 0.6928], ["Mg", 0.4908, 0.8374, 0.7021], ["O", 0.1578, 0.5105, 0.9073], ["Mg", 0.7677, 0.2424, 0.8296], ["Mg", 0.7745, 0.7352, 0.8403], ["Ba", 0.9939, 0.8091, 0.6104], ["O", 0.1296, 0.7483, 0.9278], ["O", 0.2056, 0.3118, 0.9634], ["Ba", 0.2945, 0.9875, 0.6569], ["O", 0.188, 0.9664, 0.8144], ["Ba", 0.6358, 0.0818, 0.6373], ["O", 0.9833, 0.4625, 0.9629], ["Ba", 0.7189, 0.4347, 0.6599], ["O", 0.2009, 0.9251, 0.9686], ["O", 0.489, 0.0018, 0.58], ["O", 0.8275, 0.3925, 0.8569], ["Mg", 0.0237, 0.8522, 0.9482], ["Ba", 0.0914, 0.5854, 0.6554], ["O", 0.6948, 0.429, 0.7275], ["Ba", 0.3713, 0.5084, 0.9311], ["O", 0.0413, 0.7828, 0.6574], ["Mg", 0.5255, 0.9, 0.752], ["O", 0.6251, 0.8355, 0.7284], ["O", 0.5103, 0.5071, 0.5793], ["Ba", 0.4916, 0.1518, 0.718], ["O", 0.7774, 0.2109, 0.9154], ["Ba", 0.0041, 0.8355, 0.7768], ["O", 0.9378, 0.9785, 0.7506], ["Mg", 0.83, 0.0418, 0.8447], ["Ba", 0.8306, 0.0861, 0.7751], ["O", 0.1992, 0.1356, 0.6292], ["Mg", 0.3327, 0.8204, 0.5939], ["O", 0.2643, 0.4216, 0.8343], ["Ba", 0.1432, 0.1747, 0.8207], ["O", 0.4738, 0.6089, 0.8876], ["O", 0.3549, 0.6663, 0.5793], ["O", 0.4864, 0.8562, 0.7892], ["Ba", 0.4088, 0.1778, 0.948], ["O", 0.7569, 0.879, 0.8229], ["O", 0.4442, 0.3725, 0.6762], ["Ba", 0.4354, 0.0753, 0.792], ["O", 0.3329, 0.1696, 0.5762], ["O", 0.4038, 0.9828, 0.9151], ["O", 0.3454, 0.8145, 0.6312], ["Ba", 0.8691, 0.2359, 0.7024], ["O", 0.6632, 0.4733, 0.9108], ["Ba", 0.9121, 0.384, 0.5983], ["O", 0.0021, 0.0065, 0.5778], ["O", 0.9555, 0.9709, 0.9648], ["Mg", 0.2079, 0.912, 0.9052], ["O", 0.4867, 0.0029, 0.9658], ["Mg", 0.2093, 0.87, 0.7319], ["Mg", 0.4428, 0.5527, 0.8498], ["Ba", 0.6414, 0.9733, 0.9349], ["O", 0.1253, 0.8417, 0.8724], ["O", 0.8168, 0.1524, 0.5777], ["Mg", 0.6835, 0.5105, 0.592], ["O", 0.6294, 0.1118, 0.7536], ["Mg", 0.6422, 0.5953, 0.8856], ["Mg", 0.1726, 0.1624, 0.5924], ["Ba", 0.8095, 0.3868, 0.7649], ["O", 0.8251, 0.7229, 0.7064], ["O", 0.9978, 0.0914, 0.8657], ["O", 0.7589, 0.9307, 0.6311], ["O", 0.0936, 0.9882, 0.9167], ["Ba", 0.2841, 0.6164, 0.8005], ["O", 0.558, 0.0197, 0.6837], ["Ba", 0.9273, 0.5958, 0.8923], ["Mg", 0.1281, 0.5813, 0.9397], ["Mg", 0.9977, 0.9349, 0.883], ["O", 0.9583, 0.5019, 0.6961], ["O", 0.3614, 0.8295, 0.7293], ["O", 0.806, 0.6886, 0.5753], ["Mg", 0.747, 0.4792, 0.8319], ["Mg", 0.0815, 0.8199, 0.8369], ["Ba", 0.0499, 0.3521, 0.8669], ["O", 0.666, 0.333, 0.9637], ["Ba", 0.1692, 0.5464, 0.7235], ["O", 0.6174, 0.5408, 0.8474], ["Ba", 0.7348, 0.8983, 0.5872], ["O", 0.1612, 0.793, 0.5779], ["O", 0.9021, 0.6757, 0.8247], ["Ba", 0.1478, 0.1532, 0.7232], ["O", 0.4197, 0.7155, 0.8387], ["Mg", 0.5771, 0.8784, 0.8231], ["O", 0.1341, 0.3476, 0.6886], ["O", 0.2764, 0.0385, 0.7547], ["Ba", 0.351, 0.7489, 0.8817], ["Ba", 0.5065, 0.7238, 0.6421], ["O", 0.9912, 0.3185, 0.749], ["O", 0.4036, 0.644, 0.6862], ["Ba", 0.6167, 0.2174, 0.8839], ["Mg", 0.4951, 0.1831, 0.5922], ["O", 0.5151, 0.2367, 0.6289], ["Mg", 0.8137, 0.3035, 0.9491], ["O", 0.5311, 0.5006, 0.9641], ["O", 0.6525, 0.054, 0.846], ["O", 0.1854, 0.963, 0.7018], ["Mg", 0.3097, 0.8577, 0.949], ["O", 0.8164, 0.5397, 0.6195], ["O", 0.0399, 0.6855, 0.7443], ["O", 0.8595, 0.6734, 0.9625], ["O", 0.815, 0.1452, 0.9656], ["O", 0.8708, 0.3058, 0.6444], ["Ba", 0.0147, 0.1623, 0.9334], ["Ba", 0.9978, 0.142, 0.6499], ["Mg", 0.339, 0.4903, 0.5943], ["Mg", 0.9931, 0.8608, 0.6864], ["O", 0.1704, 0.3341, 0.5792], ["O", 0.6686, 0.3391, 0.5767], ["Mg", 0.695, 0.5129, 0.9478], ["Ba", 0.5693, 0.5641, 0.7148], ["O", 0.9234, 0.2113, 0.8218], ["Mg", 0.818, 0.8887, 0.7203], ["O", 0.8244, 0.7611, 0.8781]]}, "definitions": "The barrier for holes is the channel's valence edge less the insulator's, and that for electrons is the insulator's conduction edge less the channel's. By our own rule, the glass's valence edge passes over one filled level for every 20 anions, which in oxides usually puts it 0.2 to 0.7 eV under the highest, and with nitrogen can put it further. Its conduction edge passes over up to as many empty levels that are spread over fewer than ten atoms.", "run_times": ["r²SCAN and HSE06 on the channel's crystal (4 atoms): 11 s on 16 vCPUs (Intel Xeon).", "melt, quench and vibrations of the glass with PET-MAD, 6 runs (108 atoms): 1,715 to 1,792 s each on 4 vCPUs (AMD EPYC).", "r²SCAN relaxation of the glass in the DFT code, 6 runs (108 atoms): 270 to 748 s each on 16 vCPUs (AMD EPYC, Intel Xeon).", "levels of the glass in the DFT code, once with HSE06 and twice with dielectric-dependent PBE0, 6 runs (108 atoms): 452 to 704 s each on 16 vCPUs (AMD EPYC, Intel Xeon).", "melt and quench of the insulator on the channel with PET-MAD, 10 runs (289 atoms): 1,244 to 2,192 s each on 16 vCPUs (AMD EPYC).", "r²SCAN relaxation of the stack in the DFT code, 10 runs (379 atoms): 431 to 1,512 s each on 16 vCPUs (AMD EPYC, Intel Xeon)."]}